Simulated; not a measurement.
{"formula": "Ir3Si", "space_group": "I4/mcm", "property": "dilute substitutional solute", "of": {"solute": "P"}, "method": {"name": "r²SCAN supercell, relaxed in a fixed cell and corrected for its strain", "program": "dft", "known_error": "In pure non-magnetic metals, plain r²SCAN missed 22 measured heats of solution by 0.13 eV on average and up to 0.5, 32 changes of volume by 0.6 Å³ and up to 3.8, with transition metals' the worst, and 18 bindings with a vacancy by 0.07 eV and up to 0.2, and all three heats at saturation were 0.3 to 0.7 eV too high; no compound was checked."}, "notes": ["One atom of P took the place of one of Si or Ir in a supercell of 64 atoms that repeats every 10.5 Å, and the atoms were relaxed in the fixed cell. Each of three unlike sites was calculated.", "An element's sites are numbered in the order in which the structure lists them.", "The values leave out spin–orbit coupling."], "structure": {"cell": {"a": 5.244, "c": 7.978}, "sites": [["Ir", "4a", 0, 0, 0.25], ["Ir", "8h", 0.184, 0.684, 0], ["Si", "4b", 0, 0.5, 0.25]], "relaxed_in": "r²SCAN", "starting_structure": "a calculated one from the Materials Project"}, "values": {"replaces": "Si", "heat_of_solution_from_its_element_eV": -0.89, "chemical_potential_of_the_replaced_atom_for_that_heat_from_its_element_eV": -1.7, "heat_of_solution_at_saturation_eV": 0.56, "change_of_volume_Å3_per_solute_atom": 0.0}, "ground_state": {"method": "r²SCAN", "program": "dft", "energy_above_hull_meV_per_atom": 29, "magnetic_order": "none"}, "notes_on_the_results": {"notes": ["Its heat of solution on Si is −0.89 eV, counted from black P (space group Cmce; measured enthalpies usually start from red P or else from white P, which lies higher), so dissolving it gives off heat. By these energies the host lies above a mixture of other phases, and so can't grow in equilibrium. The conditions that those would set stand in for its growth, with a chemical potential, counted from the element at 0 K, of −1.70 eV for Si. The heat would be 0.84 eV on Ir1 and 1.24 eV on Ir2. At saturation the heat on Si is 0.56 eV, with chemical potentials, counted from the elements at 0 K, of −1.45 eV for P and −1.70 eV for Si, in equilibrium with elemental Ir, solid Ir₃Si₂ (structure by analogy) and solid Ir₄SiP from OQMD. That heat depends on how stable solid Ir₃Si₂ and solid Ir₄SiP really are, for which only a predicted structure was used. The higher the heat at saturation, the less dissolves. The host lies 29 meV per atom above its competing phases of other formulas, and is taken as level with them for the chemical potentials, which is a convention: setting them by the host and some of those phases could move a heat by many times that much.", "With the P on Si, relaxing moves the nearest atoms: 8 Ir by 0.01 Å inwards on average. The P stays on the site, and as nearest neighbours has 8 Ir at 2.37 to 2.64 Å. By the cell's stress and the host's bulk modulus, each atom of P would hardly change the crystal's volume, by 0.0 Å³. This state has no moments, and no run started with one on the solute.", "On Ir1 the P would change the volume by +1.4 Å³, and has 8 Ir at 2.47 to 3.01 Å and 4 Si at 2.80 Å. On Ir2 it would change the volume by +0.2 Å³, and has 9 Ir at 2.39 to 3.20 Å and 4 Si at 2.76 to 2.86 Å.", "No site between the atoms was calculated. Each cell was relaxed again after the P had been pushed 0.3 Å off its place, so that no symmetry could hold it. That lowered the cell's energy by 0.04 eV for the lone P on Ir1, and the results above are for that form. A lower form may still have been missed. Zero-point motion and the entropy of vibrations are left out."]}, "run_times": {"this_property": ["Choice of a supercell: 4 s on 16 vCPUs (AMD EPYC).", "r²SCAN single point (8 atoms, 1,600 k-points): 16 s on 4 vCPUs (AMD EPYC).", "r²SCAN single point, 2 runs (8 atoms, 1,600 k-points): 17 to 18 s each on 4 vCPUs (AMD EPYC).", "r²SCAN single point, 8 runs (64 atoms): from 38 s (16 k-points, spin-polarised) to 6.2 min (200 k-points) on 16 vCPUs (AMD EPYC), summing to 15 min.", "r²SCAN relaxation in a fixed cell, 10 runs (64 atoms, 16 k-points): from 25 s (5 steps) to 89 s (6 steps) on 16 vCPUs (AMD EPYC), summing to 8.1 min.", "Together these used 6.3 vCPU-hours.", "Its runs, timed or not, include those on the perfect crystal, but not any shared ones behind its elements' energies and its competing phases."]}}